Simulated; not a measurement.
{"formula": "HgCrO4", "space_group": "P2_1/c", "property": "refractive index and optical absorption", "method": {"name": "r²SCAN by independent particles, moved to HSE06's gap, without excitons, local fields, phonons or spin–orbit coupling", "program": "dft", "known_error": "In our tests on 54 crystals with direct gaps over 1.2 eV, it missed the refractive index measured below the gap by 3% on average, while Abbe numbers were about a quarter too high, and absorption near the edge was often only half the measured."}, "notes": ["If p, d or f levels of Hg form a band edge, spin–orbit coupling mixes them, which can brighten a weak or forbidden transition, though not one that parity forbids, and can shrink the spread between polarisations.", "The chromate ion also absorbs light below this gap, by an excitation within the ion, so the gap is no edge of absorption. The onsets and the Abbe number are then too high, and the index too low.", "The onsets share the error of HSE06's gap. We have no test on chromates, and in our tests on 35 oxides of other early transition metals with wide gaps, HSE06 lay 1.0 eV above the measured edge of absorption on average.", "Coordinates of k are in the reciprocal axes of the conventional cell.", "The remaining notes are on the crystal's structure and ground state.", "The gap in r²SCAN is typically 20 to 30% too narrow, by our tests."], "caution": "Some of these results are doubtful; see the notes after them.", "values": {"refractive_index_at_long_wavelengths": 2.25, "electronic_permittivity": 5.08, "refractive_index_at_589_nm": 2.39, "refractive_index_at_589_nm_by_polarisation": {"perpendicular to the ab plane": 2.33, "along b": 2.35, "along a": 2.47}, "birefringence_at_long_wavelengths": 0.115, "birefringence_at_589_nm": 0.143, "abbe_number": 12, "onset_of_direct_absorption_at_1_per_μm_eV": 3.07, "onset_above_band_gap_eV": 0.07, "onset_of_direct_absorption_at_10_per_μm_eV": 3.57, "direct_absorption_at_589_nm_per_μm": 0, "efficiency_of_an_ideal_solar_cell_0.5_μm_thick_by_direct_absorption_percent": 3.7}, "structure": {"cell": {"a": 5.502, "b": 8.553, "c": 8.868, "beta": 123.84}, "sites": [["Hg", "4e", 0.0898, 0.0376, 0.3372], ["Cr", "4e", 0.386, 0.6885, 0.6628], ["O", "4e", 0.1991, 0.6417, 0.1083], ["O", "4e", 0.2294, 0.5723, 0.4929], ["O", "4e", 0.2819, 0.2212, 0.7782], ["O", "4e", 0.4003, 0.6089, 0.841]], "relaxed_in": "r²SCAN", "starting_structure": "a calculated one from the Materials Project"}, "ground_state": {"method": "r²SCAN", "program": "dft", "energy_above_hull_meV_per_atom": 0, "magnetic_order": "none"}, "notes_on_the_results": {"notes": ["Every transition is moved up by 0.99 eV, which makes the least direct gap 3.00 eV, as in HSE06. That is also its band gap.", "The transition across r²SCAN's least direct gap, at the zone-boundary point k = (0.5, 0, 0), is weak: its Kane energy 2|p|²/m is 0.05 eV, as a mean over polarisations. The first transition at that point whose mean Kane energy is 1 eV or more lies 0.93 eV higher.", "Some polarisation reaches 1 per μm at 3.04 eV, and at 3.34 eV all of them do, a spread of 0.30 eV. The first polarisation lies along a and the last at 6° from c, 62° apart.", "Up to 10 eV, the mean ε₂, smoothed by 0.1 eV, has peaks of 5.3 at 4.1 eV and 6.7 at 6.5 eV.", "Sunlight (AM1.5G) offers 1.9 mA/cm² above the band gap of 3.00 eV, of which a film 500 nm thick on a mirror, with no reflection at its front, absorbs 1.5. With only the radiative loss of a perfect absorber with that gap, a film's efficiency would be 3.7%.", "Spin–orbit coupling, which is left out, narrows the least direct gap by 0.06 eV, and may move the onsets by as much."]}, "run_times": {"this_property": ["HSE06 single point with band energies (24 atoms, 36 k-points, bands at 7 k-points): 33 s on 16 vCPUs (AMD EPYC).", "r²SCAN single point with independent-particle optics (24 atoms, 48 k-points, 24-point k-mesh for the optics, 210 bands, k·p interpolation between the k-points): 1.8 min on 4 vCPUs (AMD EPYC).", "r²SCAN single point with independent-particle optics (24 atoms, 48 k-points, 1 k-point for the optics, 55 empty bands): 46 s on 4 vCPUs (AMD EPYC).", "Together these used 19 vCPU-minutes."]}}